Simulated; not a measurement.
{"formula": "EuSc(BO3)2", "space_group": "R-3", "property": "effective masses", "method": {"name": "r²SCAN without spin–orbit coupling or phonons, as the bare bands' conductivity masses, averaged over each edge's carriers at 300 K", "program": "The DFT code and BoltzTraP2 26.3.1"}, "notes": ["A carrier's mass is the harmonic mean over directions.", "The distance to the next band is the least at one k-point, among the states within 0.1 eV of the edge.", "The masses are averaged over magnetic domains.", "A density-of-states mass is that of one band with both spins which would hold as many carriers.", "Spin–orbit coupling on its heavy atoms can change the masses markedly.", "The moments are held in their order, which a real crystal may have lost at 300 K. Another order, even of nearly the same energy, can halve or double a heavy mass.", "Coordinates of k are in the reciprocal axes of the conventional cell.", "The remaining notes are on the crystal's structure and ground state.", "r²SCAN puts Eu's filled 4f levels too high, which narrows the gap of a compound of divalent Eu or closes it, and its volume can be 5% too small. It also binds trivalent Eu too weakly, by about 0.6 eV for each Eu atom beyond its usual error, in our test against measurement.", "Beside the open 4f shell of trivalent Ce, Eu or Yb, the gap in r²SCAN usually opens at the 4f levels, and was 4 to 8 times too narrow in our tests on five oxides.", "r²SCAN can choose the wrong magnetic order, or give one to a crystal that really has none."], "caution": "Some of these results are doubtful; see the notes after them.", "structure": {"cell": {"a": 4.906, "c": 16.209}, "sites": [["Eu", "3a", 0, 0, 0], ["Sc", "3b", 0, 0, 0.5], ["B", "6c", 0, 0, 0.2434], ["O", "18f", 0.0278, 0.2933, 0.2449]], "relaxed_in": "r²SCAN", "starting_structure": "a calculated one, made by putting other elements into a structure from the Materials Project or the Crystallography Open Database and relaxing it with the learned potential PET-OMat"}, "values": {"electron_mass_mₑ": 11, "electron_masses_by_direction_mₑ": {"in the ab plane": 9.9, "along c": 16}, "electron_density_of_states_mass_mₑ": 6.1, "effective_density_of_conduction_states_at_300_K_per_cm3": 3.8e+20, "conduction_bottom_at": "zone-boundary point k = (0.5, 0, 0.5)", "distance_to_the_next_conduction_band_of_its_spin_eV": 4.37, "distance_to_the_conduction_bottom_of_the_other_spin_eV": 3.89, "hole_mass_mₑ": 2.5, "hole_masses_by_direction_mₑ": {"in the ab plane": 2.2, "along c": 3.1}, "hole_density_of_states_mass_mₑ": 1.9, "effective_density_of_valence_states_at_300_K_per_cm3": 6.7e+19, "valence_top_at": "zone-boundary point k = (0, 0.5, 1)", "distance_to_the_next_valence_band_of_its_spin_eV": 0.23, "distance_to_the_valence_top_of_the_other_spin_eV": 0.47}, "ground_state": {"method": "r²SCAN", "program": "dft", "energy_above_hull_meV_per_atom": 22, "magnetic_order": "ferromagnetic", "kind_of_order_is_decided_in_this_method": false}, "notes_on_the_results": {"notes": ["The gap of these bands, 0.32 eV, is well under HSE06's, 2.96, so their edges may be other states than the real ones, or have other shapes.", "The remaining notes are on the crystal's structure and ground state.", "Its Eu has a moment of about 6 μB, which marks it as trivalent, or nearly so. The real trivalent ion has no moment in its ground state, since its orbital moment, which is left out here, cancels its spin. r²SCAN also puts its one empty majority-spin 4f level at or just above the Fermi level, which closes any real gap or makes it far too narrow.", "The magnetic order is undecided, since the lowest states are too close to rank with confidence.", "A distortion to a lower symmetry strains the crystal by up to 0.9% and shifts atoms by up to 0.02 Å, which is averaged out in the structure that is given."], "on_the_method": {"known_error": "We have no test on magnets or on bands as narrow as its electrons', whose masses depend strongly on the functional, and whose real carriers often hop as small polarons."}}, "run_times": {"this_property": ["r²SCAN single point with band energies, 5 runs (10 atoms, 360 k-points, spin-polarised): from 21 s (bands at 320 k-points) to 51 s (bands at 284 k-points) on 16 vCPUs (Intel Xeon), summing to 2.7 min.", "BoltzTraP2, band interpolation and Boltzmann transport (10 atoms, 4 bands, 628 irreducible k-points): 17 s on 4 vCPUs (Intel Xeon).", "Together these used 45 vCPU-minutes."]}}